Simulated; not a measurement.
{"formula": "MgO", "space_group": "P3m1", "property": "spin–orbit splittings at the band edges", "method": {"name": "r²SCAN with spin–orbit coupling", "program": "dft", "known_error": "In our tests on 11 semiconductors with no atom heavier than tellurium, r²SCAN's split-off energies were typically 5% under the measured ones (in Carrier and Wei, arXiv:cond-mat/0403409), while its gaps are usually too narrow, and its spin splittings have had only one test against measurement (Sakano et al., arXiv:1205.3005)."}, "notes": ["The bands, and so the gap, were made self-consistent with spin–orbit coupling, with no atom moved.", "The remaining notes are on the crystal's structure and ground state.", "The gap in r²SCAN is typically 20 to 30% too narrow, by our tests."], "values": {"r²SCAN_gap_without_the_coupling_eV": 4.28, "r²SCAN_gap_with_the_coupling_eV": 4.28, "valence_top_at": "Γ", "conduction_bottom_at": "Γ", "valence_spin_splitting_meV": 0, "valence_spin_splitting_coefficient_α_eV_Å": "under 0.05", "conduction_spin_splitting_meV": 0, "conduction_spin_splitting_coefficient_α_eV_Å": "under 0.05"}, "measured": ["Measured on MgO (Fm-3m): band gap 7.8 eV.", "Measured on MgO (Fm-3m): band gap 7.8 eV (direct)."], "structure": {"cell": {"a": 3.256, "c": 15.486}, "sites": [["Mg", "1a", 0, 0, 0], ["Mg", "1a", 0, 0, 0.3318], ["Mg", "1a", 0, 0, 0.6656], ["Mg", "1b", "1/3", "2/3", 0.1662], ["Mg", "1b", "1/3", "2/3", 0.4974], ["Mg", "1c", "2/3", "1/3", 0.8318], ["O", "1a", 0, 0, 0.2043], ["O", "1a", 0, 0, 0.5368], ["O", "1a", 0, 0, 0.8712], ["O", "1b", "1/3", "2/3", 0.0387], ["O", "1b", "1/3", "2/3", 0.3699], ["O", "1c", "2/3", "1/3", 0.7043]], "relaxed_in": "r²SCAN", "starting_structure": "a calculated one from the Alexandria database"}, "ground_state": {"method": "r²SCAN", "program": "dft", "energy_above_hull_meV_per_atom": 129, "magnetic_order": "none"}, "notes_on_the_results": {"notes": ["Without the coupling, neither edge is a threefold level that lies clear of the other bands, so no split-off energy is given.", "Spins at the valence edge: the band's two branches lie within 1 meV of each other. Near Γ they have no splitting that is linear in k, or one with a coefficient under 0.05 eV Å. The fit gives about 0.010, which is too small to be resolved here.", "Spins at the conduction edge: the band's two branches lie within 1 meV of each other. Near Γ they have no splitting that is linear in k, or one with a coefficient under 0.05 eV Å.", "The remaining notes are on the crystal's structure and ground state.", "The crystal lies 129 meV per atom above another structure of this formula, a measured one (COD 9006768) in space group Fm-3m."]}, "run_times": {"this_property": ["r²SCAN+SOC single point with band energies (12 atoms, 98 k-points, with a search for the band edges over many further k-points): 15 s on 16 vCPUs (AMD EPYC)."]}}